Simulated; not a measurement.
{"formula": "YBiO4", "space_group": "C2/c", "property": "orbital make-up of the electronic states", "method": {"name": "r²SCAN, with Löwdin's projections of the states", "program": "our DFT code", "known_error": "In our tests on 61 crystals, our DFT code and VASP agreed within 0.05 eV on a centre and 1 point on a share nine times in ten, but another choice of orbitals often changes a share by 10 to 60% of itself, and typically moves a centre by 0.1 eV, or by 0.3 for an early metal's d and 0.7 for a metal's p."}, "notes": ["Our DFT code projects the states on free atoms' orbitals, made orthogonal by Löwdin's method, and our own script averages over energy, so counts and shares are approximate.", "A shell's centre is the mean energy of the middle 80% of its filled states, over all its element's atoms, and its marks are the means around their 10% and 90% points. Its count includes its share of the bonds, so a formally empty shell has one too.", "What a shell has below the lowest energy that is counted, as in the 2s bands of N, O and F, is left out, so its count can be short.", "Energies are from the valence-band top, and states are counted down to −12 eV, or −17 for Bi 6s. A shell may have gaps between its marks, so its centre is a mean and needn't be a level. Weight in a distant band can pull a mark far out, and the centre too.", "The shares of the highest filled and the lowest empty state are means over any states that are degenerate with them. Those within 0.3 eV can differ, since a flatter band nearby can outweigh that state.", "The rest of the states lies in shells that aren't named, such as most elements' outer s, or in no orbital, as between the atoms. Most metals' empty p shells aren't projected on, so their neighbours' counts and shares take in part of that weight.", "The d shell of Y is wide enough to take in part of the neighbours' states, so its weight in the filled states can be too high.", "These states are calculated without spin–orbit coupling, which would split Bi 6p.", "The remaining notes are on the crystal's structure and ground state.", "The gap in r²SCAN is typically 20 to 30% too narrow, by our tests."], "structure": {"cell": {"a": 7.219, "b": 11.115, "c": 5.237, "beta": 131.11}, "sites": [["Y", "4e", 0, 0.1352, 0.25], ["Bi", "4e", 0, 0.6035, 0.25], ["O", "8f", 0.1757, 0.2823, 0.6693], ["O", "8f", 0.2467, 0.472, 0.2342]], "relaxed_in": "r²SCAN", "starting_structure": "a calculated one from the Open Quantum Materials Database"}, "values": {"filled_shells": {"Y 4d": {"electrons_per_atom": 1.1, "centre_eV": -2.4, "lower_mark_eV": -4.6, "upper_mark_eV": -0.9}, "Bi 6s": {"electrons_per_atom": 1.0, "centre_eV": -8.56, "lower_mark_eV": -9.3, "upper_mark_eV": -7.6}, "Bi 6p": {"electrons_per_atom": 1.1, "centre_eV": -3.85, "lower_mark_eV": -4.7, "upper_mark_eV": -2.3}, "O 2p": {"electrons_per_atom": 4.9, "centre_eV": -1.91, "lower_mark_eV": -4.5, "upper_mark_eV": -0.5}}, "shares_within_0.3_eV_of_the_valence_band_top_percent": {"O 2p": 97, "Y 4d": 1, "the rest": 2}, "shares_within_0.3_eV_of_the_conduction_band_bottom_percent": {"O 2p": 53, "Bi 6s": 24, "Y 4d": 1, "the rest": 22}, "shares_of_the_highest_filled_state_percent": {"O 2p": 98, "the rest": 1}, "shares_of_the_lowest_empty_state_percent": {"O 2p": 49, "Bi 6s": 23, "Y 4d": 1, "the rest": 26}}, "ground_state": {"method": "r²SCAN", "program": "our DFT code", "energy_above_hull_meV_per_atom": 0, "magnetic_order": "none"}, "run_times": {"this_property": ["Our DFT code, r²SCAN single point with density of states (12 atoms, 6×6×6 k-mesh, 12×12×12 k-mesh for the density of states): 29 s on 16 vCPUs (Intel Xeon)."]}}